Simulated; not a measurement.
{"formula": "Zn2(BO3)Cl", "space_group": "R-3c", "property": "spin–orbit splittings at the band edges", "method": {"name": "r²SCAN with spin–orbit coupling", "program": "dft", "known_error": "In our tests on 11 semiconductors with no atom heavier than tellurium, r²SCAN's split-off energies were typically 5% under the measured ones (in Carrier and Wei, arXiv:cond-mat/0403409), while its gaps are usually too narrow, and its spin splittings have had only one test against measurement (Sakano et al., arXiv:1205.3005)."}, "notes": ["The bands, and so the gap, were made self-consistent with spin–orbit coupling, with no atom moved.", "The crystal has an inversion, which with time reversal keeps every level twofold, so no band's spins are split.", "Coordinates of k are in the reciprocal axes of the conventional cell.", "The remaining notes are on the crystal's structure and ground state.", "The gap in r²SCAN is typically 20 to 30% too narrow, by our tests."], "values": {"r²SCAN_gap_without_the_coupling_eV": 4.15, "r²SCAN_gap_with_the_coupling_eV": 4.15, "valence_top_at": "near k = (0.31, 0.31, 0)", "conduction_bottom_at": "Γ", "valence_spin_splitting_meV": 0, "valence_spin_splitting_coefficient_α_eV_Å": 0, "conduction_spin_splitting_meV": 0, "conduction_spin_splitting_coefficient_α_eV_Å": 0}, "structure": {"cell": {"a": 4.979, "c": 35.329}, "sites": [["Zn", "12c", 0, 0, 0.0646], ["B", "6a", 0, 0, 0.25], ["O", "18e", 0.2758, 0, 0.25], ["Cl", "6b", 0, 0, 0]], "relaxed_in": "r²SCAN", "starting_structure": "a calculated one, made by putting other elements into a structure from the Materials Project or the Crystallography Open Database and relaxing it with the learned potential PET-OMat"}, "ground_state": {"method": "r²SCAN", "program": "dft", "energy_above_hull_meV_per_atom": 14, "magnetic_order": "none"}, "notes_on_the_results": {"notes": ["Without the coupling, neither edge is a threefold level that lies clear of the other bands, so no split-off energy is given."]}, "run_times": {"this_property": ["r²SCAN+SOC single point with band energies (14 atoms, 49 k-points, with a search for the band edges over many further k-points): 21 s on 16 vCPUs (Intel Xeon)."]}}